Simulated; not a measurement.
{"material": "amorphous Co₈₀Hf₂₀", "nominal_atomic_percent": {"Co": 80.0, "Hf": 20.0}, "how_its_cells_were_made": "The learned potential PET-OMat-S 1.0 cooled 4 melts of about 100 atoms (starting temperature 1800 to 2100 K) at 14 to 16 K/ps, with its pressure corrected to DFT's, to 45% of their starting temperature, and then to 300 K in a few ps. VASP, in r²SCAN at one k-point, with collinear spin from a ferromagnetic start, then relaxed each glass's atoms and volume at 0 K. So fast a quench leaves more disorder than a real glass has, and the composition may really crystallise or unmix.", "cell": "Number 1 of 4. One cell's values scatter about the glass's.", "atoms_in_the_cell": {"Co": 80, "Hf": 20}, "structure": {"method": "A learned potential's quench, relaxed in r²SCAN by VASP.", "cubic_cell_side_angstrom": 10.854, "positions_angstrom": {"Co": [[10.17, 6.45, 5.09], [6.38, 5.96, 0.53], [3.92, 10.12, 9.97], [3.11, 0.65, 8.23], [8.85, 3.78, 7.76], [9.42, 2.55, 2.45], [4.88, 8.66, 8.1], [3.71, 6.99, 6.56], [3.95, 6.27, 0.72], [7.46, 8.52, 0.28], [3.36, 2.0, 6.14], [5.52, 0.97, 5.56], [6.25, 7.08, 6.9], [2.22, 1.37, 10.41], [10.59, 7.47, 7.58], [6.32, 9.56, 6.23], [10.4, 9.37, 9.38], [1.47, 0.34, 6.31], [5.33, 8.16, 10.41], [7.23, 0.87, 1.5], [9.14, 2.0, 0.26], [0.86, 2.99, 3.14], [10.77, 5.26, 9.2], [2.44, 8.92, 4.97], [2.0, 5.55, 10.34], [8.54, 6.84, 1.28], [10.34, 2.63, 9.09], [7.15, 3.14, 1.3], [1.69, 9.69, 10.72], [1.48, 6.97, 5.81], [1.0, 0.78, 1.86], [8.41, 9.92, 5.1], [1.81, 7.3, 1.14], [8.67, 6.18, 7.87], [5.72, 4.03, 10.31], [1.91, 4.98, 1.99], [3.25, 0.13, 1.44], [5.38, 0.16, 8.0], [1.24, 2.75, 5.44], [9.21, 0.46, 8.89], [4.78, 8.25, 5.04], [3.38, 3.79, 10.71], [7.22, 3.67, 3.57], [6.79, 4.71, 8.18], [5.39, 5.87, 4.42], [0.58, 7.12, 3.14], [1.88, 6.18, 8.05], [0.78, 0.55, 8.57], [2.89, 4.65, 6.27], [2.82, 2.5, 1.84], [7.55, 0.61, 7.04], [3.58, 8.69, 1.14], [10.8, 0.49, 10.72], [8.7, 7.9, 6.2], [10.69, 1.1, 4.14], [9.63, 0.24, 2.24], [7.23, 5.78, 2.84], [3.88, 10.25, 6.2], [7.94, 9.51, 2.56], [10.01, 9.88, 7.1], [10.73, 6.02, 0.65], [5.51, 10.16, 1.35], [9.63, 3.41, 4.81], [0.77, 7.52, 9.83], [5.18, 4.92, 6.48], [6.91, 6.79, 9.31], [9.28, 7.24, 9.87], [7.27, 2.86, 6.32], [1.16, 5.0, 4.35], [8.56, 10.44, 0.11], [4.01, 9.61, 3.29], [6.35, 10.53, 10.01], [1.75, 9.36, 2.54], [5.28, 3.19, 4.89], [3.06, 7.81, 9.81], [5.14, 1.44, 2.96], [6.1, 10.18, 3.87], [8.89, 7.57, 3.49], [6.99, 7.91, 4.61], [3.12, 3.6, 4.06]], "Hf": [[0.55, 3.35, 0.49], [2.59, 0.82, 4.02], [4.86, 1.65, 0.17], [5.78, 7.76, 2.31], [9.79, 5.04, 2.81], [1.94, 9.01, 7.74], [0.08, 4.74, 6.71], [4.96, 2.76, 7.83], [4.4, 5.81, 8.88], [7.41, 2.06, 9.32], [8.57, 4.65, 10.47], [7.77, 9.03, 8.38], [10.33, 8.75, 1.24], [9.96, 1.58, 6.6], [4.86, 4.31, 2.18], [3.11, 6.71, 3.54], [10.85, 9.33, 4.64], [1.99, 3.25, 8.48], [7.81, 5.34, 5.52], [7.84, 1.33, 4.19]]}}, "density": {"method": "The volume that VASP's r²SCAN gave after the learned potential's quench.", "known_error": "Against 31 measured amorphous metals it was 3% high on average, and its root-mean-square error in a change was 9%.", "g_per_cm3": 10.8}}